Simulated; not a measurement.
{"formula": "MgRuO4", "space_group": "P2_1/c", "property": "orbital make-up of the electronic states", "method": {"name": "r²SCAN, with Löwdin's projections of the states", "program": "our DFT code", "known_error": "In our tests on 61 crystals, our DFT code and VASP agreed within 0.05 eV on a centre and 1 point on a share nine times in ten, but another choice of orbitals often changes a share by 10 to 60% of itself, and typically moves a centre by 0.1 eV, or by 0.3 for an early metal's d and 0.7 for a metal's p."}, "notes": ["Our DFT code projects the states on free atoms' orbitals, made orthogonal by Löwdin's method, and our own script averages over energy, so counts and shares are approximate.", "A shell's centre is the mean energy of the middle 80% of its filled states, over all its element's atoms, and its marks are the means around their 10% and 90% points. Its count includes its share of the bonds, so a formally empty shell has one too.", "What a shell has below the lowest energy that is counted, as in the 2s bands of N, O and F, is left out, so its count can be short.", "Energies are from the Fermi level, and states are counted down to −12 eV. A shell may have gaps between its marks, so its centre is a mean and needn't be a level. Weight in a distant band can pull a mark far out, and the centre too.", "Densities of states are of both spins, and are converged to about 5%, except beside narrow peaks and in dips. Those at the Fermi level are averaged over about 0.1 eV, so beside a steep edge they take in its tail.", "The rest of the states lies in shells that aren't named, such as most elements' outer s, or in no orbital, as between the atoms. Most metals' empty p shells aren't projected on, so their neighbours' counts and shares take in part of that weight.", "The remaining notes are on the crystal's structure and ground state.", "Without a U, r²SCAN can turn an insulating oxide or halide with moments into a metal.", "r²SCAN can give a metal moments that are too large, or that the real one lacks, and can choose the wrong order."], "caution": "The crystal's structure or ground state is in some doubt; see the notes after the results.", "values": {"filled_shells": {"Ru 4d": {"electrons_per_atom": 5.4, "centre_eV": -4.77, "lower_mark_eV": -7.0, "upper_mark_eV": -0.7}, "O 2p": {"electrons_per_atom": 4.9, "centre_eV": -3.2, "lower_mark_eV": -6.3, "upper_mark_eV": -1.1}}, "states_at_the_fermi_level_per_eV_per_atom": 0.12, "mean_states_per_eV_per_atom_in_ranges_from_the_fermi_level": {"−1.5 to 0 eV": 0.46, "−0.3 to 0 eV": 0.44, "0 to 0.3 eV": 0.11, "0 to 1.5 eV": 0.44}, "shares_at_the_fermi_level_percent": {"O 2p": 61, "Ru 4d": 36, "the rest": 3}, "states_at_the_fermi_level_per_eV_per_atom_of_its_element": {"Ru 4d": 0.26, "O 2p": 0.11}}, "structure": {"cell": {"a": 5.537, "b": 4.589, "c": 5.499, "beta": 113.35}, "sites": [["Mg", "2a", 0, 0, 0], ["Ru", "2d", 0.5, 0, 0.5], ["O", "4e", 0.1834, 0.1909, 0.369], ["O", "4e", 0.3542, 0.7242, 0.6712]], "relaxed_in": "r²SCAN", "starting_structure": "a calculated one from the Alexandria database"}, "ground_state": {"method": "r²SCAN", "program": "our DFT code", "energy_above_hull_meV_per_atom": 67, "magnetic_order": "antiferromagnetic"}, "notes_on_the_results": {"notes": ["Within 1.5 eV of the Fermi level the density of states, per eV and atom and averaged over about 0.1 eV, is highest (1.06) at +1.25 eV. It stays above half of that from +0.98 to +1.43 eV. Within 1.5 eV of the Fermi level it is lowest (0.079) at +0.10 eV.", "The remaining notes are on the crystal's structure and ground state.", "The ground state leaves out spin–orbit coupling, which is strong on Ru, and can change or remove the moments, and with them the order and any gap."]}, "run_times": {"this_property": ["Our DFT code, r²SCAN single point with density of states (24 atoms, 224 k-points, 1,176-point k-mesh for the density of states, spin-polarised): 1.8 min on 16 vCPUs (AMD EPYC)."]}}